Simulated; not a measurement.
{"formula": "Ca3Au4", "space_group": "R-3", "property": "surface energy and work function", "of": {"face": "(1 0 -1 1)", "terminations": ["Au, with Ca at 0.14 Å, Au at 0.29 Å and Ca at 0.44 Å beneath it as cut", "Au, with Ca at 0.33 Å beneath it as cut"]}, "method": {"name": "r²SCAN on a slab", "program": "dft", "known_error": "In our r²SCAN tests, work functions were 0.2 eV too low on average and up to 0.7 (37 faces of 16 crystals), and five elements' mean surface energies within 21% of measurement; compounds' are untested."}, "notes": ["The surface stress is rough: in our test on one face of a metal, it went from 0.8 to 1.9 N/m with the mesh and the thickness.", "The cut breaks 24.6 Ca–Au (2.94 to 3.38 Å) and 6.5 Au–Au (2.94 to 3.02 Å) bonds per nm², for the two new faces together.", "The slab's two sides differ, so its energy and stress are their means, and any pair of numbers is in the order of the terminations.", "The slab is bare and stoichiometric. A learned potential (PET-OMat) chose its cut and starting positions, from which r²SCAN relaxed it, with its middle held. A reconstruction may have been missed, and no other thickness was tried.", "The values leave out spin–orbit coupling."], "values": {"mean_surface_energy_J_per_m2": 0.82, "work_function_eV": [3.38, 3.01], "mean_tensile_surface_stress_averaged_over_directions_N_per_m": 0.7, "outer_atoms_move_out_from_slab_middle_A": [{"Au": -0.1}, {"Au": -0.25}]}, "structure": {"cell": {"a": 13.765, "c": 5.932}, "sites": [["Ca", "18f", 0.0456, 0.2089, 0.2373], ["Au", "3a", 0, 0, 0], ["Au", "3b", 0, 0, 0.5], ["Au", "18f", 0.0544, 0.444, 0.39]], "relaxed_in": "r²SCAN", "starting_structure": "a calculated one from the Materials Project", "slab": {"atoms": 28, "thickness_A": 10.6, "surface_cell": {"a": 8.19, "b": 8.19, "gamma": 114.4}}}, "ground_state": {"method": "r²SCAN", "program": "dft", "energy_above_hull_meV_per_atom": 2, "magnetic_order": "none"}, "notes_on_the_results": {"notes": ["Another cut of this face gives 0.84 J/m²."]}, "run_times": {"this_property": ["The learned potential PET-OMat, first guess at the structure, which DFT may not use (14 atoms): 10 s on 4 vCPUs (Intel Xeon).", "The learned potential PET-OMat, screening and relaxations of candidate slabs, 3 runs (at most 112 atoms): from 97 s (1 face) to 6.8 min (13 faces) on 16 vCPUs, summing to 10 min.", "r²SCAN relaxation in a fixed cell, 5 runs (cell with vacuum): from 64 s (28 atoms, 35 k-points, 5 steps) to 2.4 min (56 atoms, 15 k-points, 5 steps) on 16 vCPUs (AMD EPYC), summing to 8.4 min.", "r²SCAN single point, 9 runs: from 48 s (14 atoms, 637 k-points) to 2.6 min (28 atoms, 364 k-points) on 16 vCPUs (AMD EPYC), summing to 15 min.", "Together these used 9.1 vCPU-hours.", "These runs were for 5 cuts of its faces together."]}}